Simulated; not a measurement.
{"film": "amorphous In₂O₃", "guest": "Sc", "charge": "+3", "method": "Plane-wave PAW DFT in our DFT code, at Γ, in fixed periodic cells with one added atom of the guest. Many starts were proposed by a learned potential, and r²SCAN found every structure here, with a cutoff of 330 eV, coarse grids and a held total spin. Energies are single points at those structures, with a free spin and the program's search for lower electronic states, in r²SCAN, r²SCAN+rVV10 and PBEsol at 570 eV, and in HSE06 and DD-PBE0 at 510 eV. (The cutoffs are smooth, and the program's warnings quote their upper ends, 10% higher.) Another method may prefer another site, spin or path than r²SCAN's. DD-PBE0 is PBE0 with 1/ε∞ of exact exchange, here 0.23. A full shell with a wide gap was tested for a magnetic state only in r²SCAN. There is no spin–orbit coupling, and no thermal or zero-point term. A cell's highest filled and lowest empty Kohn–Sham levels are given where they lie at the guest, shifted for its images, which can put them outside the gap.", "cells": "The film is modelled by 6 periodic cells, with no surface, which were chosen from 8 for a low energy and a wide gap. First the learned potential PET-MAD-S 1.6 quenched them from the melt at a median rate of about 60 K/ps, with springs to keep hot anions from pairing. r²SCAN, in an earlier build of our DFT code, then aged each by keeping whichever of over 100 local disturbances lowered it, and r²SCAN+rVV10 relaxed it to zero stress. This record uses 2 of them.", "check_against_measurements": "This film and charge haven't been checked. In the method's main check, which it missed, singly charged ions' barriers in SiO₂ and As₂Se₃ were about a quarter too low. Six looser comparisons were from 56% too low to 31% too high, and four disputed or doubtful measurements were missed by factors of 2 to 9.", "known_errors": "Cells' barriers scatter by a median 21% of their mean. A missed chain leaves a barrier too high, and a missed site too low. Searched twice as hard from another seed, 11 barriers under 2.8 eV moved by a mean of 7% (37% at worst). Higher ones are usually too high: 11 moved by a mean of 12% (39% at worst), mostly downwards. The RPA, at r²SCAN's structures, differed from 113 full shells' barriers by a mean of 4%, and VASP's r²SCAN from 14 barriers by 1%. In cells four times as large, 9 barriers at charge +1 moved by a mean of 1.4%, and 3 other saddles weren't found again. Real films have rarer and deeper traps, and other defects, than a few small cells do.", "film_alone": {"atoms_in_a_cell": {"In": 42, "O": 63}, "density_g_per_cm3": 7.13, "r²SCAN_permittivity_at_Γ_as_a_median_of_three_cells": {"static": 15.25, "optical": 4.4}, "gap_at_Γ_eV": {"r²SCAN": 1.14, "r²SCAN+rVV10": 1.1, "PBEsol": 0.56, "HSE06": 2.1, "DD-PBE0": 2.64}}, "definitions": "A cell's barrier is the highest top on the lowest chain of hops found that takes the guest from its lowest site to a site at least 10 Å away, and counts from the lowest site. The search, in r²SCAN, pulled the guest from the low sites in many directions, ran elastic bands between some of them, converged the saddles that mattered, and relaxed to both sides of each. The other methods were run only at the first site and r²SCAN's one or two highest tops, so they can miss their own highest. It's that atom's own barrier, with no field and no other defect. The charge is the whole cell's, and the barrier has no correction for its images. The film's strain energy is that of its atoms as they stand, with the guest taken away, over the untouched film. Its lasting change compares the last site with the first, each emptied and relaxed. Two of the film's atoms count as bonded up to 0.33 Å over their covalent radii's sum, unless both are Si, Ge, B or P and they share two or more N, O or C neighbours. A bond is listed as broken or made only if their distance also changes by over 0.5 Å, and a metal's contacts with metals, Si or Ge aren't listed.", "this_charge's_mean_energy_over_the_stablest_at_mid-gap_eV": {"r²SCAN": 0.0, "HSE06": 0.0}, "mean_barrier_eV": {"r²SCAN": 3.21, "r²SCAN+rVV10": 3.22, "PBEsol": 2.99, "HSE06": 3.15, "DD-PBE0": 3.16}, "methods_spread_percent_of_r²SCAN's": 7, "methods_agree_on_the_cells'_order": true, "rates": {"about": "log₁₀ of the rate a second of such a move, from each method's mean barrier, with an assumed prefactor of 10¹³ a second, no field, and the film and the charge unchanged. An error of 0.2 eV is 1.5 powers of ten at 400 °C.", "100 °C": {"r²SCAN": -30.4, "r²SCAN+rVV10": -30.5, "PBEsol": -27.4, "HSE06": -29.5, "DD-PBE0": -29.7, "r²SCAN's_slowest_and_fastest_cells": [-40.1, -20.6]}, "400 °C": {"r²SCAN": -11.0, "r²SCAN+rVV10": -11.1, "PBEsol": -9.4, "HSE06": -10.6, "DD-PBE0": -10.7, "r²SCAN's_slowest_and_fastest_cells": [-16.4, -5.6]}}, "by_cell": {"cell 1": {"search": "5 paths that a learned potential proposed, 156 pulls and 10 bands met 117 sites and 24 converged saddles, in 7,780 force calls, of which the last 3,896 gained little or nothing.", "barrier_eV": {"r²SCAN": 2.49, "r²SCAN+rVV10": 2.51, "PBEsol": 2.26, "HSE06": 2.37, "DD-PBE0": 2.39}, "r²SCAN": {"lowest_site": {"film's_bonds_changed": {"broken": {"In–O": 11}, "made": {"In–O": 9}}, "neighbours_Å": "O 2.04, O 2.07, O 2.10, O 2.22, O 2.23, O 2.24, O 2.85", "guest's_Bader_charge_e": 2.08, "cell's_moment_μB": 0, "film's_strain_energy_eV": 5.69, "atoms_within_3.6_Å_of_the_guest_xyz": "O 1.90 -0.58 -0.46; O -0.57 -1.42 1.40; O -1.85 0.89 0.45; O -0.45 0.82 -2.01; O -0.90 -1.65 -1.20; O 0.67 2.13 0.22; In -2.38 -0.10 -1.47; O 1.67 0.29 2.30; In 2.56 1.45 -0.29; In 0.35 -2.94 0.08; In -1.17 2.74 1.22; In 0.12 -0.73 3.28; In 0.26 2.87 -1.93"}, "highest_top": {"distance_from_the_lowest_site_Å": 7.6, "film's_bonds_changed_since_then": {"broken": {"In–O": 14}, "made": {"In–O": 14}}, "neighbours_Å": "O 1.94, O 2.02, O 2.03, O 2.11, O 2.14, O 2.88", "guest's_Bader_charge_e": 2.02, "cell's_moment_μB": 0, "film's_strain_energy_eV": 6.84, "atoms_within_3.6_Å_of_the_guest_xyz": "O -1.34 0.63 1.25; O -0.13 -1.96 0.48; O 1.42 0.08 -1.44; O -1.58 -0.37 -1.34; O 1.72 0.83 0.97; In 0.35 1.86 2.02; O 0.64 2.79 -0.38; In 1.90 -2.03 -0.91; In -2.22 -1.90 0.14; In -0.14 0.01 -2.93; In 2.59 1.82 -0.67; O 1.17 -0.34 3.07; O 2.41 -1.98 1.18; In -3.09 1.14 -0.58; O 0.60 -2.13 -2.54; In 0.53 -2.26 2.47"}, "hops": [{"top_eV": 2.09, "top_is": "the highest point of a pull or a band, as no saddle converged", "neighbours_at_the_top_Å": "O 1.95, O 2.01, O 2.04, O 2.15, O 2.25, O 2.61", "next_site_eV": 0.58, "neighbours_there_Å": "O 1.95, O 1.98, O 2.09, O 2.09, O 2.11, O 2.77", "guest_moves_Å": 4.0, "film's_largest_move_Å": 1.7, "lesser_sites_passed": 6}, {"top_eV": 2.16, "neighbours_at_the_top_Å": "O 1.94, O 1.98, O 2.03, O 2.12, O 2.21", "next_site_eV": 0.38, "neighbours_there_Å": "O 1.95, O 2.04, O 2.07, O 2.17, O 2.27, O 2.30, In 2.75", "guest_moves_Å": 2.5, "film's_largest_move_Å": 1.9}, {"top_eV": 1.5, "neighbours_at_the_top_Å": "O 1.93, O 1.96, O 1.99, O 2.08, O 2.37", "next_site_eV": 0.23, "neighbours_there_Å": "O 1.99, O 2.01, O 2.13, O 2.18, O 2.22, O 2.35", "guest_moves_Å": 2.3, "film's_largest_move_Å": 1.8}, {"top_eV": 1.32, "neighbours_at_the_top_Å": "O 1.96, O 1.98, O 2.02, O 2.04, O 2.86", "next_site_eV": 0.64, "neighbours_there_Å": "O 2.04, O 2.05, O 2.07, O 2.08, O 2.12, O 2.35", "guest_moves_Å": 2.9, "film's_largest_move_Å": 1.2, "lesser_sites_passed": 3}, {"top_eV": 2.49, "neighbours_at_the_top_Å": "O 1.94, O 2.02, O 2.03, O 2.11, O 2.14, O 2.88", "next_site_eV": 0.42, "neighbours_there_Å": "O 2.08, O 2.11, O 2.16, O 2.23, O 2.24, O 2.36, O 2.40", "guest_moves_Å": 2.0, "film's_largest_move_Å": 2.4}, {"top_eV": 1.73, "neighbours_at_the_top_Å": "O 2.02, O 2.02, O 2.06, O 2.14, O 2.61, O 2.68", "next_site_eV": 0.98, "neighbours_there_Å": "O 1.98, O 2.02, O 2.09, O 2.10, O 2.11", "guest_moves_Å": 3.4, "film's_largest_move_Å": 2.1, "lesser_sites_passed": 2}], "film's_bonds_changed_at_the_end": {"broken": {"In–O": 12}, "made": {"In–O": 14}}, "lasting_change_in_the_film_eV": -0.76}}, "cell 2": {"search": "24 paths that a learned potential proposed, 408 pulls and 21 bands met 329 sites and 76 converged saddles, in 23,071 force calls, of which the last 4,951 gained little or nothing. It had gone on from a lower site that was found after it first ended.", "barrier_eV": {"PBEsol": 3.71}, "r²SCAN": {"lowest_site": {"film's_bonds_changed": {"broken": {"In–O": 9}, "made": {"In–O": 8}}, "neighbours_Å": "O 2.03, O 2.09, O 2.10, O 2.19, O 2.21, O 2.25, O 2.50", "guest's_Bader_charge_e": 2.06, "cell's_moment_μB": 0, "film's_strain_energy_eV": 4.31, "atoms_within_3.6_Å_of_the_guest_xyz": "O 0.63 -1.64 -1.01; O -0.59 1.73 -1.01; O 1.88 0.79 -0.49; O -0.97 1.12 1.62; O -1.99 -0.51 -0.81; O 1.29 -0.49 1.78; O -1.06 -1.71 1.49; In 0.84 -2.51 1.27; In -2.81 0.37 0.99; In 0.01 2.90 0.80; In 2.20 -0.51 -2.08; In -0.18 -0.23 3.18; In -2.02 0.79 -2.50; In 3.02 0.64 1.28"}, "highest_top": {"distance_from_the_lowest_site_Å": 1.6, "film's_bonds_changed_since_then": {"broken": {"In–O": 7}, "made": {"In–O": 7}}, "neighbours_Å": "O 1.89, O 1.92, O 1.99, O 2.54, O 2.59, O 2.83", "guest's_Bader_charge_e": 2.01, "cell's_moment_μB": 0, "film's_strain_energy_eV": 5.74, "atoms_within_3.6_Å_of_the_guest_xyz": "O -1.42 0.91 -0.86; O 1.70 -0.26 -0.85; O 0.22 -0.65 1.86; O 0.05 2.00 1.57; O -0.82 -2.09 -1.29; In -1.92 1.61 1.08; O -2.38 -0.47 1.47; In 2.09 -1.34 1.49; In 0.85 -1.31 -2.59; O 0.77 2.86 -1.00; In -0.82 2.19 -2.35; O 2.66 0.54 2.16; In 0.98 1.01 3.25; In -2.76 -2.26 0.27"}, "hops": [{"neighbours_at_the_top_Å": "O 1.89, O 1.92, O 1.99, O 2.54, O 2.59, O 2.83", "next_site_eV": 0.81, "neighbours_there_Å": "O 1.99, O 2.02, O 2.03, O 2.05, O 2.11", "guest_moves_Å": 3.7, "film's_largest_move_Å": 2.9, "lesser_sites_passed": 7}, {"top_eV": 2.15, "neighbours_at_the_top_Å": "O 1.94, O 2.05, O 2.08, O 2.08, O 2.87, O 2.89", "next_site_eV": 0.77, "neighbours_there_Å": "O 2.04, O 2.06, O 2.06, O 2.06, O 2.18, O 2.45", "guest_moves_Å": 3.0, "film's_largest_move_Å": 2.7, "lesser_sites_passed": 3}, {"top_eV": 2.13, "neighbours_at_the_top_Å": "O 2.00, O 2.01, O 2.04, O 2.22, O 2.22, O 2.73", "next_site_eV": 1.46, "neighbours_there_Å": "O 1.99, O 2.04, O 2.06, O 2.09, O 2.10, O 2.58", "guest_moves_Å": 2.8, "film's_largest_move_Å": 1.3, "lesser_sites_passed": 5}, {"top_eV": 2.69, "neighbours_at_the_top_Å": "O 1.90, O 2.02, O 2.03, O 2.18, O 2.28, O 2.89", "next_site_eV": 1.1, "neighbours_there_Å": "O 2.01, O 2.11, O 2.13, O 2.14, O 2.23, O 2.30", "guest_moves_Å": 1.8, "film's_largest_move_Å": 2.6}, {"top_eV": 3.9, "neighbours_at_the_top_Å": "O 1.94, O 1.97, O 2.06, O 2.20, O 2.22", "next_site_eV": 0.7, "neighbours_there_Å": "O 2.01, O 2.07, O 2.08, O 2.18, O 2.20, O 2.27", "guest_moves_Å": 5.2, "film's_largest_move_Å": 2.7, "lesser_sites_passed": 6}, {"top_eV": 3.66, "top_is": "the highest point of a pull or a band, as no saddle converged", "neighbours_at_the_top_Å": "O 2.00, O 2.00, O 2.02, O 2.05, O 2.55, O 2.73, In 2.83", "next_site_eV": 3.24, "neighbours_there_Å": "O 2.00, O 2.03, O 2.05, O 2.06, O 2.14, O 2.84", "guest_moves_Å": 2.9, "film's_largest_move_Å": 1.2, "lesser_sites_passed": 2}], "film's_bonds_changed_at_the_end": {"broken": {"In–O": 16}, "made": {"In–O": 15}}, "lasting_change_in_the_film_eV": 0.48}}}, "run_times": ["further relaxations at one charge, in r²SCAN at the searches' cutoff, in our DFT code, 2 runs (106 atoms): 63 to 71 s each on one H100.", "a stretch of the search for hops, in r²SCAN at the searches' cutoff, in our DFT code, 6 runs (106 atoms): 345 to 675 s each on one H100.", "searches for saddles and their ends with a learned potential, and not DFT, 6 runs (106 atoms): 521 to 755 s each on one shared H100.", "saddles from proposed paths, in r²SCAN at the searches' cutoff, in our DFT code, 3 runs (106 atoms): 100 to 278 s each on one H100.", "bands that could complete a lower chain, in r²SCAN at the searches' cutoff, in our DFT code, 2 runs (106 atoms): 47 to 49 s each on one H100.", "single points in r²SCAN, with the search for lower states, in our DFT code, 9 runs (105 to 106 atoms): 53 to 1,338 s each on 8 vCPUs (AMD EPYC 9755).", "single points in r²SCAN, then r²SCAN+rVV10, then PBEsol, with the search for lower states, in our DFT code, 5 runs (106 atoms): 201 to 282 s each on 8 vCPUs (AMD EPYC 9755).", "single points in HSE06, then DD-PBE0, with the search for lower states, in our DFT code, 5 runs (106 atoms): 27 to 33 s each on one H100.", "relaxations of the film with the guest taken out, in r²SCAN at the searches' cutoff, in our DFT code, 3 runs (105 atoms): 235 to 480 s each on 4 vCPUs (AMD EPYC 9755)."]}